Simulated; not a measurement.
{"property": "XPS core-level shifts at a defect", "host": "bixbyite Y₂O₃", "formula": "Y2O3", "space_group": "Ia-3", "defect": "N on a site of O next to an interstitial H", "symbol": "N_O–H_i(0)", "charge": 0, "series": ["Core-level shifts of N in bixbyite Y₂O₃", "Core-level shifts of the host's atoms around a guest on a site of O next to an interstitial H in bixbyite Y₂O₃"], "method": "Every value is calculated by DFT, and not measured, in the plane-wave PAW program VASP 6.6.1. The cell has 160 sites, on a lattice from r²SCAN in our DFT code, with one mean-value k-point, a cutoff of 410 eV and the PAW files H, N, O and Y_sv. The start is the lowest state of this charge in an earlier search of many sites, shapes and spins, in r²SCAN and HSE06. Its relaxation is in the meta-GGA r²SCAN, as a closed shell. That state's bonds, charges and core levels are used to choose at most three atoms, within 5.5 Å of the defect. On that structure, r²SCAN, the screened hybrid HSE06 and the GGA PBEsol give each one's binding energy as the difference of two total energies (ΔSCF), without and with a whole core hole. Its electron leaves the cell, the valence electrons relax, and the atoms and the other core electrons are held. The hole has no spin, and there is no spin–orbit coupling. Such an energy holds a constant of the PAW file, so only its shift is given, from a reference in the same supercell. Our own code aligns each cell with the perfect one by its far atoms' core levels, and takes out the potential of a charged defect's images, as Kumagai and Oba's point charges (Phys. Rev. B 89, 195205) in the crystal's calculated static permittivity. Bader charges are from critic2, with the smooth valence density summed in the whole density's basins, so they can differ from all-electron ones. The warm-ups start from neutral atoms' density, which in a charged cell draws a harmless warning from VASP's mixer (BRMIX).", "definitions": "A positive shift is to a higher binding energy. It's that between two peaks of one sample, with one Fermi level, in the limit of few defects. A defect that moves the Fermi level also moves all the peaks together, which isn't counted. A charged defect's own potential is counted, with no screening by free carriers or by a nearby defect of the other sign. The initial-state part is from the Kohn–Sham core level in the ground state, and the screening part is the rest, which is negative where the electrons screen the hole better than at the reference. The final state is the one that an SCF with a closed shell reached, and there are no satellites, widths or intensities. Few atoms lie beside a dilute defect, so a shift doesn't show that its peak could be seen. A small v is a vacancy.", "lab_check": "This method missed its lab check, whose mark was a mean miss of 25%. On 36 shifts of a host's atom with one or two known bonds changed, r²SCAN's mean miss was 0.63 eV, or 56% of the measured shifts' mean size (59% in HSE06 and 52% in PBEsol). Of the 34 that were measured at 0.3 eV or more, it gave 33 the right sign and 1 almost no shift, but it gave the smaller shift of Si–H in silicon the wrong sign. All are lines of O, C, Si, Ge or As, so no metal's line was checked, and none was measured at a lone defect in a bulk crystal. They are of the same bond at a surface, at an interface or in a film, where its strain, screening and charge differ. Our shift was too large in 13 of the 14 where our defect was charged (mostly O–H), and too small in 15 of the 22 where it was neutral. On 6 shifts between two forms of a guest, mostly in heavily doped or implanted samples, r²SCAN's mean miss was 2.55 eV (89%), with every sign right. Most of that miss is from two shifts in SiO₂ between forms of opposite charge, which it made about 2.5 times too large.", "known_error": "In our tests in r²SCAN, a cell about twice as large moved 35 shifts at 16 charged defects by a mean 0.02 eV (1.5% of their mean size) and at most 0.08, and 12 shifts at 6 neutral ones by a mean 0.04 eV (6%) and at most 0.15, at a deep defect in silicon. A cutoff of 600 eV with harder PAW files for the light elements moved 20 shifts by a mean 0.01 eV (0.7%). Like atoms' core levels in the perfect cells differ by up to 0.04 eV, and mostly by under 0.01, so a shift of under 0.1 eV means little. Searching 61 defects again, with three times the random moves, found a lower state at 7 of their 183 stable charges (4%).", "notes": ["H has no core level."], "lines": [{"line": "N 1s", "atom": "N1", "which": "the defect's own N", "neighbours_in_r²SCAN": "1 H at 1.03 Å, 4 Y at 2.31 to 2.39 Å and 1 O at 2.96 Å", "Bader_charge_in_r²SCAN_e": -1.73, "against": "the line of N_O(-1) in the same crystal", "shift_eV": {"r²SCAN": 2.13, "HSE06": 2.16, "PBEsol": 1.92}, "agreement_between_methods": "The three methods agree on the sign. They span 0.24 eV, or 12% of their mean size.", "parts_in_r²SCAN_eV": {"initial_state": 1.51, "screening": 0.62}, "alignment_and_images_included_in_r²SCAN_eV": 0.25, "reference_sites_in_r²SCAN": [{"neighbours": "4 Y at 2.21 to 2.29 Å", "Bader_charge_e": -1.88}]}, {"line": "Y 3d", "atom": "Y4", "which": "the Y whose bonds the defect changes most, or one of several such, which is on or near a site of its own, 2.3 Å from the nearest part of the defect", "neighbours_in_r²SCAN": "5 O at 2.26 to 2.30 Å, 1 N at 2.31 Å and 1 H at 2.35 Å", "Bader_charge_in_r²SCAN_e": 2.16, "against": "the line of Y on the same kind of site in the perfect crystal", "shift_eV": {"r²SCAN": -0.27, "HSE06": -0.28, "PBEsol": -0.26}, "shift_from_the_mean_line_of_all_its_sites_eV": {"r²SCAN": -0.29, "HSE06": -0.3, "PBEsol": -0.28}, "agreement_between_methods": "The three methods agree on the sign. They span 0.02 eV, or 7% of their mean size.", "parts_in_r²SCAN_eV": {"initial_state": -0.18, "screening": -0.09}, "alignment_and_images_included_in_r²SCAN_eV": 0.01, "reference_sites_in_r²SCAN": [{"share": 0.25, "neighbours": "6 O at 2.28 Å", "Bader_charge_e": 2.21, "shift_from_the_mean_eV": 0.08}, {"is_this_atom's": true, "share": 0.75, "neighbours": "6 O at 2.25 to 2.33 Å", "Bader_charge_e": 2.2, "shift_from_the_mean_eV": -0.03}]}, {"line": "O 1s", "atom": "O10", "which": "of the O at and around the defect, the one with the largest initial-state shift, which is on or near a site of its own, 2.9 Å from the nearest part of the defect", "neighbours_in_r²SCAN": "4 Y at 2.23 to 2.37 Å", "Bader_charge_in_r²SCAN_e": -1.47, "against": "the line of O in the perfect crystal", "shift_eV": {"r²SCAN": -0.09, "HSE06": -0.09, "PBEsol": -0.08}, "agreement_between_methods": "The three methods agree that it's within 0.1 eV of zero. They span 0.01 eV.", "parts_in_r²SCAN_eV": {"initial_state": -0.05, "screening": -0.04}, "alignment_and_images_included_in_r²SCAN_eV": 0.01, "reference_sites_in_r²SCAN": [{"neighbours": "4 Y at 2.25 to 2.33 Å", "Bader_charge_e": -1.47}]}], "structure_in_r²SCAN": {"shape": "One N lies on a 4-fold site of O, with 1 H at 1.03 Å, 4 Y at 2.31 to 2.39 Å and 1 O at 2.96 Å. One H lies between the sites, with 1 N at 1.03 Å, 1 O at 2.18 Å and 3 Y at 2.35 to 2.50 Å. Those two atoms are 1.03 Å apart.", "largest_force_eV_per_Å": 0.02, "triplet_above_the_closed_shell_at_this_structure_and_k_point_eV": 4.74, "nearest_and_most_shifted_atoms": {"columns": "atom, x, y and z (Å from the defect's middle), Bader charge (e), and initial-state shift (eV; N 1s, O 1s and Y 3d) from its own site in the perfect crystal, or for one of the defect's own atoms from its reference", "rows": ["N1 -0.331 0.254 0.306 -1.73 +1.51", "H2 0.331 -0.253 -0.306 +0.34 –", "O3 1.890 0.313 -1.717 -1.47 +0.03", "Y4 0.765 2.024 -0.699 +2.16 -0.18", "Y5 0.408 -1.138 2.034 +2.17 -0.14", "Y6 -1.974 -1.140 -0.664 +2.19 -0.09", "Y7 -1.871 1.549 1.601 +2.20 +0.13", "O8 2.008 -2.136 0.814 -1.47 +0.02", "O9 -0.545 -2.132 -2.158 -1.47 +0.01", "O10 -0.876 -2.627 0.715 -1.47 -0.05", "O11 -0.870 0.389 3.246 -1.46 +0.00", "O12 -0.522 3.205 0.801 -1.46 +0.02", "O13 -3.291 -0.047 0.818 -1.47 +0.02", "Y14 3.387 -1.081 -0.676 +2.21 +0.01", "Y15 0.731 -3.407 -0.674 +2.19 -0.01", "Y16 1.074 -1.081 -3.326 +2.20 +0.03", "Y17 -1.919 4.231 -0.688 +2.21 -0.04", "Y18 -1.924 -3.756 2.331 +2.19 -0.05", "Y19 3.410 4.238 -0.684 +2.21 -0.05"]}, "references": {"N_O(-1)": "One N lies on a 4-fold site of O, with 4 Y at 2.21 to 2.29 Å."}, "primitive_cell_Å": ["5.3045 5.3045 5.3045", "5.3045 -5.3045 -5.3045", "-5.3045 5.3045 -5.3045"], "supercell_matrix": [[-1, 1, 0], [0, -1, 1], [1, 2, 1]], "nearest_image_Å": 15}, "run_times": ["r²SCAN relaxation in VASP, with core levels and a triplet's single point, 2 runs (160 to 161 atoms): 1,196 to 1,226 s each on 16 vCPUs (AMD EPYC, Intel Xeon).", "r²SCAN relaxation of the perfect cell in VASP, with core levels and Bader charges (160 atoms): 566 s on 16 vCPUs (AMD EPYC).", "r²SCAN single point in VASP, and its Bader charges in critic2, 3 runs (160 to 161 atoms): 362 to 779 s each on 16 vCPUs (AMD EPYC, Intel Xeon).", "r²SCAN single points without a core hole and with each, in VASP, from a semilocal warm-up, 4 runs (160 to 161 atoms): 897 to 3,636 s each on 16 vCPUs (AMD EPYC).", "HSE06 single point without a core hole, in VASP, from a semilocal warm-up, 3 runs (160 to 161 atoms): 3,254 to 4,526 s each on 16 vCPUs (AMD EPYC).", "HSE06 single point with a core hole, in VASP, from a semilocal warm-up, 7 runs (160 to 161 atoms): 2,756 to 4,084 s each on 16 vCPUs (AMD EPYC, Intel Xeon).", "PBEsol single points without a core hole and with each, in VASP, from a semilocal warm-up, 4 runs (160 to 161 atoms): 494 to 1,552 s each on 16 vCPUs (AMD EPYC).", "PBEsol single point without a core hole, in VASP, from a semilocal warm-up (160 atoms): 256 s on 16 vCPUs (AMD EPYC)."]}